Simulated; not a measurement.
{"formula": "Ce2PdIn8", "space_group": "P4/mmm", "property": "a calculation that gave no result", "of": {"calculation": "magnetocrystalline anisotropy", "settings": {"functional": "r2SCAN", "self-consistent": false}}, "method": {"name": "magnetocrystalline anisotropy, for the crystal as relaxed in r²SCAN", "program": "dft"}, "notes": ["The remaining notes are on the crystal's structure and ground state.", "r²SCAN leaves the 4f electron of trivalent Ce at the Fermi level, which can make an insulator a metal. A partly filled 4f shell has several states in r²SCAN, and a calculation can end in one that is up to 0.1 eV per atom above the lowest.", "r²SCAN can give a metal moments that are too large, or that the real one lacks, and can choose the wrong order."], "structure": {"cell": {"a": 4.729, "c": 12.185}, "sites": [["Ce", "2g", 0, 0, 0.3092], ["Pd", "1a", 0, 0, 0], ["In", "2e", 0, 0.5, 0.5], ["In", "2h", 0.5, 0.5, 0.3065], ["In", "4i", 0, 0.5, 0.1231]], "relaxed_in": "r²SCAN", "starting_structure": "a calculated one from the Materials Project"}, "ground_state": {"method": "r²SCAN", "program": "dft", "energy_above_hull_meV_per_atom": 0, "magnetic_order": "antiferromagnetic"}, "notes_on_the_results": {"notes": ["The anisotropy is not settled, since the spins' response to spin–orbit coupling could not be solved."]}, "run_times": {"this_calculation": ["r²SCAN single point with force-theorem magnetic anisotropy, stopped by an error (22 atoms, 64 k-points, spin-polarised): 1.7 min on 16 vCPUs (AMD EPYC)."]}}